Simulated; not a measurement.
{"material": "amorphous SiO₂/largely crystalline HfO₂ with an oxide layer of 75% Sc and 25% Ge", "family": "dipole layers between amorphous silica and largely crystalline hafnia", "design": {"dopant": "Ge", "codopant": "Sc", "share": 75}, "added_cations_1e14_per_cm2": {"Ge": 1.81, "Sc": 5.44}, "method": "Learned potentials made this structure. NEP89 quenched the two films, and PET-MAD relaxed them, and then, with every mass set to 25 u, melted the middle of the stack at 5000 K, held it at 3200 K for 4.5 ps, cooled it to 1400 K in 9 ps and then to 100 K, and relaxed it. r²SCAN at 500 eV (PAW, Γ point, dipole correction) then relaxed it for up to 12 steps, towards 0.12 eV/Å. Atoms tagged 0 stayed where the potentials put them, and those tagged 2 moved as one body. The undoped stacks' and crystalline oxides' values were calculated beforehand in the DFT code, with the same PAW files. A threshold shift is the vacuum step of a blank, which is the same stack with a layer of HfO₂, less this stack's.", "check_against_measurements": "This method missed its check: for six elements, differences between mean shifts were 0.32 V off, where 0.25 was allowed and predicting no change gives 0.44. That supports a large change's direction, and not its size. The other quantities are unchecked. No measured shift was compared for Ge. Measured with Sc alone, in other stacks: −0.05 V for a whole film of its oxide, with fixed charge taken out (Adachi et al., ECS Transactions 11(4), 157, 2007).", "limits": "There is no silicon channel, gate metal or fixed charge, and the layer was put at the interface by hand. The potentials have no explicit long-range electrostatics. PET-MAD's energies favour large dipoles more than r²SCAN's do, so it probably exaggerates differences between layers. The slab's free faces can set its gap. The melt's height is fixed by an assumed volume for each oxide, which the added thickness mostly repeats.", "note": "This is one small glass. Its step scatters from glass to glass by 0.6 to 1.2 V, depending on the layer, so only the mean of many is a prediction. A state's shares are as the DFT code divides it among the atoms, and another division would give other shares.", "zero_of_the_shifts": "The blank only adds HfO₂ to HfO₂, which should shift nothing, yet its vacuum step lies 0.26 ± 0.05 V from that of the stack with no layer, for an unknown cause. So the zero of these shifts is unsure by about that much, and those from the blank were mostly more negative than the measured ones. This layer's mean shift is negative from the blank and positive from the stack with no layer, so the calculation doesn't show which way it moves a threshold.", "threshold_shift_of_all_cells_V": {"mean": -0.05, "standard_error": 0.074, "cells": 128, "mean_from_the_stack_with_no_layer": 0.215}, "r2SCAN": {"vacuum_step_hafnia_less_silica_eV": -0.828, "slab_gap_eV": 4.177, "highest_filled_state_shares": {"O": 0.95, "Si": 0.0, "Hf": 0.05, "Sc": 0.0, "Ge": 0.0}, "lowest_empty_state_shares": {"O": 0.29, "Si": 0.02, "Hf": 0.1, "Sc": 0.57, "Ge": 0.02}, "threshold_shift_V": -1.001, "largest_force_left_eV_per_angstrom": 0.114, "dopants": {"Ge": {"effective_coordination_number": 4.45, "oxygen_bond_angstrom": 1.799, "share_of_its_oxygens_on_Si": 0.0, "share_of_its_oxygens_on_Hf": 0.89}, "Sc": {"effective_coordination_number": 4.7, "oxygen_bond_angstrom": 2.067, "share_of_its_oxygens_on_Si": 0.42, "share_of_its_oxygens_on_Hf": 0.79}}, "Si_O_Si_bridges": 41, "oxygens_on_one_Si": 14, "O_O_bonds": 0}, "structure_from_the_learned_potentials": {"cell_angstrom": [10.5, 10.5, 29.0], "elements": "O O Si O O Si O O O O Si Si O Si O O Si Si Si O Si O O O Si Si O O O O Si Si O O O O Si O O O O O Si O Si Si O Si O O O O Si O O O O O O O O Si O Si Si Si O O Si O O O O O Hf O O O O O O Hf Hf Hf Hf O Hf Hf O O O O O O O Hf O Hf O O O O O O Hf O Hf Hf O O Hf O Hf O O O O O Hf Hf Hf O O Hf O O O Hf O O O Hf Hf O O Hf O O O O Hf Hf O O Sc O O Sc O Sc Sc O O Sc O Ge O Ge Sc O O O O O O", "tags": "100111001101111001110010100101000110100000010100001100010110011111110101211221212111122111112222212112211222112221221111111122221112212212112222111111111111111111111", "positions_angstrom": [[0.155, 8.676, 13.252], [4.109, 6.675, 7.567], [1.584, 4.051, 8.09], [9.925, 10.47, 11.417], [6.605, 3.831, 10.999], [2.793, 1.072, 12.061], [2.352, 7.379, 5.813], [8.678, 5.124, 7.707], [3.049, 1.222, 10.469], [8.891, 3.734, 9.818], [1.629, 8.667, 6.534], [8.634, 4.664, 14.063], [9.61, 10.034, 15.891], [2.221, 8.23, 9.642], [7.365, 0.301, 12.287], [1.655, 8.47, 8.16], [7.398, 9.168, 8.623], [2.798, 10.26, 16.335], [6.478, 10.036, 11.149], [1.915, 10.225, 12.39], [3.836, 0.393, 6.392], [2.869, 3.189, 7.622], [5.554, 8.907, 11.82], [0.127, 3.354, 7.926], [5.645, 7.484, 12.645], [7.943, 5.652, 6.343], [7.91, 9.407, 5.523], [0.964, 8.519, 10.616], [6.96, 10.434, 7.703], [4.824, 2.513, 16.04], [5.672, 6.67, 7.986], [6.789, 10.482, 6.082], [5.194, 10.15, 5.842], [3.461, 9.256, 9.799], [6.968, 0.657, 15.123], [5.534, 3.272, 6.748], [0.576, 9.399, 11.885], [0.074, 8.82, 6.046], [6.182, 8.06, 8.682], [6.534, 6.389, 6.655], [7.602, 4.289, 5.47], [2.514, 9.981, 6.14], [3.943, 3.288, 6.392], [5.494, 0.415, 10.206], [9.007, 8.393, 6.249], [8.902, 0.827, 12.328], [3.984, 0.674, 7.997], [2.973, 6.073, 6.561], [8.116, 2.613, 7.373], [3.692, 1.853, 5.638], [1.933, 2.287, 12.68], [1.743, 4.348, 9.696], [9.042, 3.619, 8.221], [3.614, 4.779, 5.738], [7.008, 1.477, 5.437], [6.106, 6.365, 11.53], [8.846, 6.849, 5.696], [7.961, 3.217, 14.538], [10.212, 4.749, 14.401], [8.65, 8.45, 7.847], [5.913, 5.393, 8.954], [4.005, 0.264, 9.563], [8.882, 2.385, 11.901], [8.196, 3.72, 11.268], [2.619, 5.273, 10.694], [5.687, 5.111, 10.569], [7.761, 5.645, 14.979], [4.145, 4.701, 10.786], [7.038, 2.917, 6.207], [7.664, 9.524, 10.151], [1.665, 5.462, 7.312], [4.193, 7.019, 13.211], [0.405, 5.939, 23.556], [9.1, 5.891, 19.97], [3.577, 2.365, 14.485], [8.045, 7.68, 21.547], [5.325, 0.685, 21.742], [4.585, 4.121, 13.949], [8.09, 2.428, 23.502], [5.457, 5.925, 16.036], [0.4, 2.439, 23.561], [3.152, 5.489, 13.885], [2.578, 7.531, 19.5], [8.137, 7.622, 19.413], [2.655, 4.281, 19.453], [0.398, 9.442, 23.563], [6.797, 4.179, 23.129], [5.091, 9.393, 18.098], [9.186, 9.534, 19.79], [1.648, 3.423, 17.802], [2.637, 5.937, 15.868], [7.147, 6.14, 18.392], [8.045, 4.177, 21.544], [8.089, 9.425, 23.508], [5.324, 4.184, 21.739], [1.547, 7.69, 23.134], [0.075, 0.687, 21.745], [2.31, 0.607, 19.519], [2.795, 7.696, 21.547], [3.307, 0.386, 17.759], [9.231, 2.404, 19.859], [8.045, 0.676, 21.549], [5.324, 7.688, 21.741], [6.869, 3.698, 17.329], [10.186, 9.634, 17.868], [0.073, 7.689, 21.747], [4.209, 2.435, 22.028], [6.796, 7.68, 23.132], [6.663, 9.162, 19.388], [6.745, 2.625, 19.577], [1.545, 0.689, 23.137], [8.094, 5.924, 23.502], [9.46, 2.434, 22.031], [3.926, 2.414, 19.7], [5.648, 2.433, 23.556], [2.841, 9.441, 23.507], [2.064, 3.707, 14.769], [10.406, 2.508, 15.716], [8.654, 1.341, 15.762], [7.582, 0.665, 19.445], [8.032, 4.249, 19.131], [1.408, 2.536, 20.063], [1.487, 9.298, 16.445], [5.265, 2.639, 18.112], [2.796, 4.188, 21.543], [2.846, 5.94, 23.497], [2.843, 2.443, 23.505], [9.462, 5.934, 22.03], [2.725, 6.754, 10.025], [3.89, 9.452, 19.856], [5.906, 0.725, 18.136], [9.458, 9.436, 22.034], [6.794, 0.68, 23.134], [1.362, 9.215, 19.199], [5.652, 5.933, 23.553], [4.213, 5.936, 22.025], [3.86, 5.948, 20.04], [0.074, 4.184, 21.745], [4.196, 9.573, 15.912], [3.902, 7.538, 17.89], [1.55, 4.187, 23.131], [4.208, 9.437, 22.032], [5.647, 9.433, 23.56], [2.796, 0.694, 21.55], [7.302, 6.896, 16.496], [2.069, 5.297, 12.219], [4.131, 1.11, 12.996], [0.389, 2.873, 13.804], [1.552, 5.948, 18.97], [5.99, 9.518, 14.952], [0.727, 4.299, 16.319], [4.094, 4.496, 17.935], [8.624, 0.748, 17.762], [6.22, 4.044, 15.431], [6.562, 7.909, 13.905], [4.007, 6.002, 16.989], [8.545, 4.82, 12.422], [0.185, 2.627, 18.744], [0.589, 9.976, 14.644], [9.679, 0.958, 13.778], [2.308, 0.821, 15.198], [6.423, 8.629, 16.71], [0.645, 0.962, 18.272], [9.075, 7.907, 17.647], [9.66, 3.916, 17.918]]}, "structure_after_r2SCAN": {"cell_angstrom": [10.5, 10.5, 29.0], "elements": "O O Si O O Si O O O O Si Si O Si O O Si Si Si O Si O O O Si Si O O O O Si Si O O O O Si O O O O O Si O Si Si O Si O O O O Si O O O O O O O O Si O Si Si Si O O Si O O O O O Hf O O O O O O Hf Hf Hf Hf O Hf Hf O O O O O O O Hf O Hf O O O O O O Hf O Hf Hf O O Hf O Hf O O O O O Hf Hf Hf O O Hf O O O Hf O O O Hf Hf O O Hf O O O O Hf Hf O O Sc O O Sc O Sc Sc O O Sc O Ge O Ge Sc O O O O O O", "tags": "100111001101111001110010100101000110100000010100001100010110011111110101211221212111122111112222212112211222112221221111111122221112212212112222111111111111111111111", "positions_angstrom": [[-0.022, 8.678, 13.164], [4.109, 6.675, 7.567], [1.584, 4.051, 8.09], [9.881, 10.501, 11.32], [6.539, 3.802, 10.949], [2.71, 1.041, 12.049], [2.352, 7.379, 5.813], [8.678, 5.124, 7.707], [2.99, 1.164, 10.457], [8.876, 3.78, 9.806], [1.629, 8.667, 6.534], [8.513, 4.696, 14.02], [9.468, 10.106, 15.797], [2.219, 8.226, 9.637], [7.334, 0.258, 12.283], [1.655, 8.47, 8.16], [7.398, 9.168, 8.623], [2.615, 10.375, 16.243], [6.449, 10.017, 11.134], [1.793, 10.226, 12.408], [3.836, 0.393, 6.392], [2.869, 3.189, 7.622], [5.528, 8.884, 11.787], [0.127, 3.354, 7.926], [5.585, 7.481, 12.64], [7.943, 5.652, 6.343], [7.91, 9.407, 5.523], [0.953, 8.525, 10.591], [6.96, 10.434, 7.703], [4.662, 2.578, 15.966], [5.672, 6.67, 7.986], [6.789, 10.482, 6.082], [5.194, 10.15, 5.842], [3.479, 9.226, 9.785], [6.833, 0.729, 15.023], [5.534, 3.272, 6.748], [0.483, 9.399, 11.83], [0.074, 8.82, 6.046], [6.182, 8.06, 8.682], [6.534, 6.389, 6.655], [7.602, 4.289, 5.47], [2.514, 9.981, 6.14], [3.943, 3.288, 6.392], [5.472, 0.416, 10.209], [9.007, 8.393, 6.249], [8.854, 0.826, 12.255], [3.984, 0.674, 7.997], [2.973, 6.073, 6.561], [8.116, 2.613, 7.373], [3.692, 1.853, 5.638], [1.883, 2.304, 12.618], [1.721, 4.336, 9.69], [9.042, 3.619, 8.221], [3.614, 4.779, 5.738], [7.008, 1.477, 5.437], [6.064, 6.337, 11.556], [8.846, 6.849, 5.696], [7.843, 3.254, 14.49], [10.086, 4.81, 14.356], [8.65, 8.45, 7.847], [5.913, 5.393, 8.954], [3.989, 0.246, 9.559], [8.769, 2.364, 11.811], [8.126, 3.72, 11.222], [2.581, 5.276, 10.681], [5.644, 5.107, 10.561], [7.598, 5.672, 14.897], [4.103, 4.703, 10.765], [7.038, 2.917, 6.207], [7.65, 9.518, 10.149], [1.665, 5.462, 7.312], [4.108, 7.053, 13.155], [0.122, 6.044, 23.437], [8.831, 5.995, 19.845], [3.459, 2.411, 14.404], [7.762, 7.786, 21.429], [5.042, 0.79, 21.624], [4.454, 4.152, 13.857], [7.807, 2.534, 23.383], [5.241, 6.0, 15.9], [0.117, 2.544, 23.442], [3.048, 5.542, 13.852], [2.346, 7.638, 19.371], [7.878, 7.725, 19.282], [2.395, 4.389, 19.341], [0.115, 9.547, 23.444], [6.515, 4.285, 23.01], [4.883, 9.506, 18.0], [8.941, 9.634, 19.674], [1.436, 3.482, 17.712], [2.438, 6.023, 15.785], [6.897, 6.274, 18.24], [7.762, 4.283, 21.425], [7.807, 9.53, 23.389], [5.042, 4.29, 21.62], [1.264, 7.796, 23.015], [-0.208, 0.792, 21.626], [2.073, 0.736, 19.405], [2.512, 7.801, 21.428], [3.101, 0.518, 17.66], [8.966, 2.488, 19.73], [7.762, 0.782, 21.43], [5.042, 7.793, 21.622], [6.646, 3.808, 17.246], [9.97, 9.716, 17.783], [-0.21, 7.795, 21.628], [3.926, 2.541, 21.91], [6.513, 7.786, 23.013], [6.424, 9.266, 19.284], [6.496, 2.745, 19.486], [1.262, 0.795, 23.018], [7.812, 6.03, 23.384], [9.178, 2.539, 21.912], [3.659, 2.508, 19.597], [5.366, 2.538, 23.437], [2.558, 9.546, 23.388], [1.948, 3.763, 14.701], [10.278, 2.577, 15.631], [8.521, 1.409, 15.659], [7.359, 0.78, 19.324], [7.793, 4.359, 19.004], [1.133, 2.654, 19.976], [1.346, 9.366, 16.361], [5.036, 2.738, 18.037], [2.513, 4.293, 21.424], [2.563, 6.045, 23.379], [2.56, 2.548, 23.386], [9.18, 6.039, 21.911], [2.706, 6.746, 10.004], [3.642, 9.555, 19.739], [5.695, 0.836, 18.048], [9.176, 9.542, 21.915], [6.511, 0.785, 23.015], [1.123, 9.318, 19.087], [5.369, 6.039, 23.434], [3.93, 6.042, 21.906], [3.602, 6.052, 19.915], [-0.208, 4.29, 21.626], [4.021, 9.72, 15.806], [3.698, 7.643, 17.772], [1.267, 4.292, 23.013], [3.925, 9.542, 21.913], [5.365, 9.538, 23.441], [2.513, 0.799, 21.431], [7.09, 7.03, 16.33], [1.988, 5.317, 12.184], [4.038, 1.051, 12.996], [0.317, 2.918, 13.746], [1.325, 6.061, 18.792], [5.807, 9.632, 14.838], [0.582, 4.39, 16.225], [3.863, 4.588, 17.83], [8.405, 0.834, 17.637], [6.065, 4.116, 15.35], [6.465, 7.935, 13.923], [3.819, 6.098, 16.901], [8.468, 4.808, 12.378], [-0.062, 2.722, 18.635], [0.461, 9.972, 14.565], [9.618, 0.998, 13.695], [2.104, 0.923, 15.111], [6.218, 8.757, 16.602], [0.411, 1.058, 18.168], [8.841, 8.011, 17.524], [9.439, 4.017, 17.811]]}, "run_times": ["melt and quench of 2 cells with the learned potential PET-MAD, 64 runs (165 atoms): 1,991 to 5,880 s each on 4 vCPUs (AMD EPYC, Intel Xeon).", "r²SCAN relaxation, 128 runs (165 atoms): 129 to 1,307 s each on 16 vCPUs (AMD EPYC, Intel Xeon).", "HSE06 single point, 4 runs (165 atoms): 437 to 1,139 s each on 16 vCPUs (AMD EPYC, Intel Xeon)."]}